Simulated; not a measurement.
{"formula": "VWIrPt", "space_group": "Pmmm", "property": "orbital make-up of the electronic states", "method": {"name": "r²SCAN, with Löwdin's projections of the states", "program": "our DFT code", "known_error": "In our tests on 61 crystals, our DFT code and VASP agreed within 0.05 eV on a centre and 1 point on a share nine times in ten, but another choice of orbitals often changes a share by 10 to 60% of itself, and typically moves a centre by 0.1 eV, or by 0.3 for an early metal's d and 0.7 for a metal's p."}, "notes": ["Our DFT code projects the states on free atoms' orbitals, made orthogonal by Löwdin's method, and our own script averages over energy, so counts and shares are approximate.", "A shell's centre is the mean energy of the middle 80% of its filled states, over all its element's atoms, and its marks are the means around their 10% and 90% points. Its count includes its share of the bonds, so a formally empty shell has one too.", "Energies are from the Fermi level, and states are counted down to −12 eV, or −17 for V 3d and W 5d. A shell may have gaps between its marks, so its centre is a mean and needn't be a level. Weight in a distant band can pull a mark far out, and the centre too.", "Densities of states are of both spins, and are converged to about 5%, except beside narrow peaks and in dips. Those at the Fermi level are averaged over about 0.1 eV, so beside a steep edge they take in its tail.", "The rest of the states lies in shells that aren't named, such as most elements' outer s, or in no orbital, as between the atoms. Most metals' empty p shells aren't projected on, so their neighbours' counts and shares take in part of that weight.", "These states are calculated without spin–orbit coupling, which would split Ir 5d, Pt 5d and W 5d."], "structure": {"cell": {"a": 3.818, "b": 3.867, "c": 3.907}, "sites": [["V", "1a", 0, 0, 0], ["W", "1f", 0.5, 0.5, 0], ["Ir", "1g", 0, 0.5, 0.5], ["Pt", "1d", 0.5, 0, 0.5]], "relaxed_in": "r²SCAN", "starting_structure": "a calculated one from the Alexandria database"}, "values": {"filled_shells": {"V 3d": {"electrons_per_atom": 3.9, "centre_eV": -2.05, "lower_mark_eV": -5.6, "upper_mark_eV": -0.4}, "W 5d": {"electrons_per_atom": 4.9, "centre_eV": -3.15, "lower_mark_eV": -6.3, "upper_mark_eV": -0.7}, "Ir 5d": {"electrons_per_atom": 7.9, "centre_eV": -3.67, "lower_mark_eV": -6.2, "upper_mark_eV": -1.3}, "Pt 5d": {"electrons_per_atom": 8.7, "centre_eV": -4.65, "lower_mark_eV": -6.4, "upper_mark_eV": -1.9}}, "states_at_the_fermi_level_per_eV_per_atom": 0.49, "mean_states_per_eV_per_atom_in_ranges_from_the_fermi_level": {"−1.5 to 0 eV": 0.86, "−0.3 to 0 eV": 0.54, "0 to 0.3 eV": 0.47, "0 to 1.5 eV": 0.86}, "shares_at_the_fermi_level_percent": {"V 3d": 41, "W 5d": 28, "Ir 5d": 13, "Pt 5d": 9, "the rest": 8}, "states_at_the_fermi_level_per_eV_per_atom_of_its_element": {"V 3d": 0.8, "W 5d": 0.56, "Ir 5d": 0.26, "Pt 5d": 0.19}}, "ground_state": {"method": "r²SCAN", "program": "our DFT code", "energy_above_hull_meV_per_atom": 61, "magnetic_order": "none"}, "notes_on_the_results": {"notes": ["Within 1.5 eV of the Fermi level the density of states, per eV and atom and averaged over about 0.1 eV, is highest (1.23) at +1.30 eV. Within 1.5 eV of the Fermi level it is lowest (0.46) at +0.10 eV."]}, "run_times": {"this_property": ["Our DFT code, r²SCAN single point with density of states (4 atoms, 9×9×9 k-mesh, 17×17×17 k-mesh for the density of states): 34 s on 4 vCPUs (AMD EPYC)."]}}